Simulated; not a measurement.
{"formula": "RbAg2IrCl8", "space_group": "P-1", "property": "band gap", "method": {"name": "HSE06, without phonons or spin–orbit coupling", "program": "dft", "known_error": "In our tests HSE06 and r²SCAN disagreed on which magnets are half-metals, as on Co₂MnSi and Co₂FeSi, and we have no test of one spin's gap against measurement."}, "notes": ["HSE06 exaggerates a metal's splitting of the spins, and can make a half-metal of one that really has no such gap, or no moments.", "The calculation keeps the crystal's symmetry, so it could miss a gap that needs orbitals or charges to order, or atoms to pair.", "Spin–orbit coupling, which is left out, can open a gap in a partly filled 4d or 5d shell.", "An atomic sphere holds only a third to three quarters of a 4d or 5d ion's spin.", "The remaining notes are on the crystal's structure and ground state.", "Without a U, r²SCAN+rVV10 can turn an insulating oxide or halide with moments into a metal.", "The magnetic orders were compared without spin–orbit coupling, which is strong on Ir, and can change which is lowest.", "r²SCAN+rVV10 can give a metal moments that are too large, or that the real one lacks, and can choose the wrong order."], "caution": "The crystal's structure or ground state is in some doubt; see the notes after the results.", "values": {"band_gap_eV": 0.0, "gap_of_one_spin_eV": 3.32, "sizes_of_the_largest_moments_within_atomic_spheres_μB": {"Ir": 0.53, "Cl": 0.23, "Ag": 0.21}}, "structure": {"cell": {"a": 6.268, "b": 6.226, "c": 7.847, "alpha": 77.23, "beta": 84.95, "gamma": 86.08}, "sites": [["Rb", "1a", 0, 0, 0], ["Ag", "2i", 0.466, 0.5316, 0.2258], ["Ir", "1g", 0, 0.5, 0.5], ["Cl", "2i", 0.0544, 0.5464, 0.7801], ["Cl", "2i", 0.1928, 0.8099, 0.3769], ["Cl", "2i", 0.317, 0.2851, 0.5081], ["Cl", "2i", 0.4869, 0.2168, 0.0652]], "relaxed_in": "r²SCAN+rVV10", "starting_structure": "a calculated one from the Alexandria database"}, "ground_state": {"method": "r²SCAN+rVV10", "program": "dft", "energy_above_hull_meV_per_atom": 45, "band_gap_eV": 0.0, "band_gap_with_spin_orbit_eV": 0.0, "magnetic_order": "ferromagnetic"}, "notes_on_the_results": {"notes": ["It is a half-metal in HSE06: the majority spin has a gap of 3.32 eV, with the Fermi level about 0.5 eV above the gap's lower edge.", "In r²SCAN+rVV10 it isn't a half-metal.", "The remaining notes are on the crystal's structure and ground state.", "The crystal's relaxation moved far from the starting structure.", "Spin–orbit coupling takes the ground state's density of states at the Fermi level from 0.44 to 0.63 per eV per atom. So large a change may come from a sharp peak, and is then unreliable.", "Spin–orbit coupling takes the ground state's largest spin moment from 0.42 to 0.26 μB."]}, "run_times": {"this_property": ["HSE06 single point with band energies, 2 runs (12 atoms, 60 k-points, bands at 15 k-points, spin-polarised): 2.0 to 3.6 min each on 32 vCPUs (Intel Xeon).", "PBEsol+U single point, 6 runs (12 atoms, 12 k-points, spin-polarised): 12 to 23 s each on 4 vCPUs (Intel Xeon), summing to 1.9 min.", "PBEsol+U search for the lowest filling of the orbitals (12 atoms, 12 k-points, spin-polarised, light settings): 2.5 min on 4 vCPUs (Intel Xeon).", "Together these used 3.3 vCPU-hours."]}}